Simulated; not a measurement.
{"formula": "VO2", "space_group": "C2/m", "property": "effective masses", "method": {"name": "r²SCAN+U without spin–orbit coupling or phonons, as the bare bands' conductivity masses, averaged over each edge's carriers at 300 K", "program": "The DFT code and BoltzTraP2 26.3.1", "known_error": "We have no test on magnets, whose masses depend strongly on the functional and the U."}, "notes": ["A carrier's mass is the harmonic mean over directions.", "The distance to the next band is the least at one k-point, among the states within 0.1 eV of the edge.", "A density-of-states mass is that of one band with both spins which would hold as many carriers.", "The moments are held in their order, which a real crystal may have lost at 300 K. Another order, even of nearly the same energy, can halve or double a heavy mass.", "These masses can depend strongly on the U, and with the same U two codes differed by a quarter in one of our tests. Real carriers in such a crystal may hop as small polarons, which are left out.", "Coordinates of k are in the reciprocal axes of the conventional cell.", "The remaining notes are on the crystal's structure and ground state.", "A crystal with this formula and space group has been made, but this one began from another, predicted structure, and needn't have the same arrangement of atoms.", "r²SCAN+U can choose the wrong magnetic order, or give one to a crystal that really has none.", "A U can give moments to a compound with one d electron that really has none, as it does the metal SrVO₃, and VO₂, whose ions really pair."], "caution": "Some of these results are doubtful; see the notes after them.", "values": {"electron_mass_mₑ": 1.4, "electron_masses_by_direction_mₑ": {"along b": 0.96, "at 9° from the normal to the ab plane": 1.0, "at 9° from a": 6.9}, "electron_density_of_states_mass_mₑ": 1.8, "effective_density_of_conduction_states_at_300_K_per_cm3": 6.3e+19, "conduction_bottom_at": "near k = (1, 0.1, 0)", "distance_to_the_next_conduction_band_of_its_spin_eV": 0.3, "distance_to_the_conduction_bottom_of_the_other_spin_eV": 0.72, "hole_mass_mₑ": 1.3, "hole_masses_by_direction_mₑ": {"along b": 0.66, "at 19° from the normal to the bc plane": 1.6, "at 19° from c": 4.2}, "hole_density_of_states_mass_mₑ": 1.0, "effective_density_of_valence_states_at_300_K_per_cm3": 2.6e+19, "valence_top_at": "zone-boundary point k = (1, 0, −0.5)", "distance_to_the_next_valence_band_of_its_spin_eV": 1.14, "distance_to_the_valence_top_of_the_other_spin_eV": 1.94}, "structure": {"cell": {"a": 10.151, "b": 3.831, "c": 3.633, "beta": 109.94}, "sites": [["V", "4i", 0.1346, 0, 0.3434], ["O", "4i", 0.0869, 0, 0.8354], ["O", "4i", 0.3286, 0, 0.5717]], "relaxed_in": "r²SCAN+U (U = 1 eV on V)", "starting_structure": "a calculated one from the Alexandria database"}, "ground_state": {"method": "r²SCAN+U", "program": "dft", "energy_above_hull_meV_per_atom": 18, "magnetic_order": "ferromagnetic"}, "notes_on_the_results": {"notes": ["The gap of these bands, 0.53 eV, is well under HSE06's, 2.01, but HSE06 can overstate the gaps of such compounds, so either may be the nearer.", "The real crystal may be a metal, without these band edges.", "The remaining notes are on the crystal's structure and ground state.", "The crystal lies 18 meV per atom above another structure of this formula, one from our own calculations in space group P2_1/c.", "Another structure of this formula, a measured one (COD 3000344) in space group P2_1/c, lies 9 meV per atom below the crystal.", "The gap depends on the magnetic order: on the k-points of the final runs in r²SCAN+U, an order with opposed spins at +10.1 meV per V has a gap about 0.5 eV wider than the given order's."]}, "run_times": {"this_property": ["r²SCAN+U single point with band energies, 5 runs (6 atoms, 576 k-points, spin-polarised): from 7 s (bands at 320 k-points) to 11 s (bands at 213 k-points) on 16 vCPUs (AMD EPYC), summing to 45 s.", "r²SCAN+U single point with band energies (6 atoms, 576 k-points, bands at 1 k-point, spin-polarised): 13 s on 4 vCPUs (AMD EPYC).", "BoltzTraP2, band interpolation and Boltzmann transport (6 atoms, 4 bands, 735 irreducible k-points): 18 s on 4 vCPUs (AMD EPYC).", "Together these used 14 vCPU-minutes."]}}